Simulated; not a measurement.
{"formula": "KLiMnBr4", "space_group": "P2_1/m", "property": "band gap", "method": {"name": "HSE06, without phonons or spin–orbit coupling", "program": "dft"}, "notes": ["Excitations within a partly filled d shell can absorb light far below this gap.", "The remaining notes are on the crystal's structure and ground state.", "r²SCAN+U+rVV10 can choose the wrong magnetic order, or give one to a crystal that really has none."], "caution": "The crystal's structure or ground state is in some doubt; see the notes after the results.", "values": {"band_gap_eV": 4.76, "gap_type": "direct", "valence_top_at": "Γ", "conduction_bottom_at": "Γ", "least_direct_gap_eV": 4.76, "sizes_of_the_largest_moments_within_atomic_spheres_μB": {"Mn": 4.42}}, "structure": {"cell": {"a": 6.56, "b": 7.445, "c": 8.567, "beta": 101.91}, "sites": [["K", "2e", 0.2097, 0.25, 0.0674], ["Li", "2e", 0.3029, 0.25, 0.6597], ["Mn", "2e", 0.7978, 0.25, 0.6518], ["Br", "2e", 0.485, 0.25, 0.4292], ["Br", "2e", 0.6196, 0.25, 0.8916], ["Br", "4f", 0.0633, 0.0017, 0.7254]], "relaxed_in": "r²SCAN+U+rVV10 (U = 1.7 eV on Mn)", "starting_structure": "a calculated one from the Alexandria database"}, "ground_state": {"method": "r²SCAN+U+rVV10", "program": "dft", "energy_above_hull_meV_per_atom": 74, "band_gap_eV": 4.12, "magnetic_order": "antiferromagnetic"}, "notes_on_the_results": {"notes": ["The remaining notes are on the crystal's structure and ground state.", "The crystal's relaxation moved far from the starting structure."], "on_the_method": {"known_error": "We have no test on such salts of divalent manganese, and in our tests on ten ionic halides without moments, to which it gave 4 to 6 eV, HSE06 was 1.1 to 2.6 eV narrower than the measured band gap."}}, "run_times": {"this_property": ["HSE06 single point with band energies (14 atoms, 18 k-points, bands at 8 k-points, spin-polarised): 78 s on 16 vCPUs (Intel Xeon)."]}}